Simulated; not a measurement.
{"series": "Clean interfaces of TiN(111), by the oxide", "what_changes": "the oxide", "about": "These values are gathered from the members' own records, and the series may have further members that aren't given here. A pair of members is compared in the methods that have both. The methods disagree on it if two put it in opposite orders, each by more than any stated margin, and it's otherwise too close to tell if one is within that margin. Signs are counted likewise. A percentage is null where the mean size is within the margin. Agreement between methods doesn't show that they're right.", "quantities": [{"quantity": "the barrier for electrons, in eV", "methods_and_checks": [{"for": ["amorphous HfO₂ between TiN(111) electrodes with 5.2 more O per nm², interface 1", "amorphous HfO₂ between TiN(111) electrodes with 5.2 more O per nm², interface 2"], "about": "Plane-wave PAW DFT, with waves that fade out about a cutoff of 510 eV and end at 561, a shifted 2×2×1 k-mesh and 0.2 eV of Gaussian smearing, extrapolated to none. The meta-GGA r²SCAN relaxed all the atoms. The screened hybrid HSE06, the meta-GGA LAK and the GGA PBEsol are single points on its structures. Each functional's last run had a search for lower electronic states, and a free spin unless a note says otherwise. A hybrid gives the oxide the widest gap of these, and is the least suited to the metal. The oxide's band edges are its bulk's in the same functional, lined up by the potential at its inner atoms. A glass's lie in the tails of its bands. A barrier comes from a straight line through the oxide's inner potentials, extended towards the metal, though in a glass they can bend. Against 10 measured barriers for electrons, in stacks with stoichiometric interfaces, HSE06 was 1.34 eV off on average (42% of their size), mostly too low. That failed our check, as it did no better between like cases than predicting no change. Against 8 measured barriers for electrons, in stacks with oxidised interfaces, HSE06 was 0.80 eV off on average (25% of their size), mostly too low. That failed our check, as it did no better between like cases than predicting no change. A defect's shift of the barrier had the measured sign in 9 of 9 cases in HSE06, as a median over sites, though 7 of those medians were under 0.1 eV. No formation energy or size of a shift was checked."}, {"for": ["monoclinic HfO₂(001) between TiN(111) electrodes, interface 1", "monoclinic HfO₂(001) between TiN(111) electrodes, interface 2", "orthorhombic Hf₀.₅Zr₀.₅O₂ between TiN(111) electrodes with 5.6 more O per nm², interface 1", "orthorhombic Hf₀.₅Zr₀.₅O₂ between TiN(111) electrodes with 5.6 more O per nm², interface 2", "orthorhombic Hf₀.₅Zr₀.₅O₂ between TiN(111) electrodes, interface 1", "orthorhombic Hf₀.₅Zr₀.₅O₂ between TiN(111) electrodes, interface 2"], "about": "Plane-wave PAW DFT, with waves that fade out about a cutoff of 510 eV and end at 561, a shifted 2×2×1 k-mesh and 0.2 eV of Gaussian smearing, extrapolated to none. The meta-GGA r²SCAN relaxed all the atoms. The screened hybrid HSE06, the meta-GGA LAK and the GGA PBEsol are single points on its structures. Each functional's last run had a search for lower electronic states, and a free spin unless a note says otherwise. A hybrid gives the oxide the widest gap of these, and is the least suited to the metal. The oxide's band edges are its bulk's in the same functional, lined up by the potential at its inner atoms. Against 10 measured barriers for electrons, in stacks with stoichiometric interfaces, HSE06 was 1.34 eV off on average (42% of their size), mostly too low. That failed our check, as it did no better between like cases than predicting no change. Against 8 measured barriers for electrons, in stacks with oxidised interfaces, HSE06 was 0.80 eV off on average (25% of their size), mostly too low. That failed our check, as it did no better between like cases than predicting no change. A defect's shift of the barrier had the measured sign in 9 of 9 cases in HSE06, as a median over sites, though 7 of those medians were under 0.1 eV. No formation energy or size of a shift was checked."}], "members": [{"member": "amorphous HfO₂ between TiN(111) electrodes with 5.2 more O per nm², interface 1", "note": "In PBEsol the oxide's inner atoms hold a little charge at the Fermi level, in the tails of the electrode's states or in states of their own. With a free spin HSE06 makes a false magnet of this electrode (0.12 μB on its average atom), so its values here have no spin. The clean oxide has filled states of its own in its gap, 0.7 and 1.3 eV under the Fermi level in r²SCAN. The Ti-ended electrode has taken more than the further oxygen, and has left three or four neutral O vacancies through the film, so this oxide is reduced, and most of its inner sites lie near one. ", "HSE06": 0.58, "LAK": 0.39, "r²SCAN": 0.41, "PBEsol": 0.34}, {"member": "amorphous HfO₂ between TiN(111) electrodes with 5.2 more O per nm², interface 2", "note": "In PBEsol the oxide's inner atoms hold a little charge at the Fermi level, in the tails of the electrode's states or in states of their own. With a free spin HSE06 makes a false magnet of this electrode (0.12 μB on its average atom), so its values here have no spin. The clean oxide has filled states of its own in its gap, 0.7 and 1.3 eV under the Fermi level in r²SCAN. The Ti-ended electrode has taken more than the further oxygen, and has left three or four neutral O vacancies through the film, so this oxide is reduced, and most of its inner sites lie near one. "}, {"member": "monoclinic HfO₂(001) between TiN(111) electrodes, interface 1", "note": "In PBEsol the oxide's inner atoms hold a little charge at the Fermi level, in the tails of the electrode's states or in states of their own.", "HSE06": 0.73, "LAK": 0.58, "r²SCAN": 0.5, "PBEsol": 0.34}, {"member": "monoclinic HfO₂(001) between TiN(111) electrodes, interface 2", "note": "In PBEsol the oxide's inner atoms hold a little charge at the Fermi level, in the tails of the electrode's states or in states of their own.", "HSE06": 1.21, "LAK": 1.05, "r²SCAN": 0.93, "PBEsol": 0.72}, {"member": "orthorhombic Hf₀.₅Zr₀.₅O₂ between TiN(111) electrodes with 5.6 more O per nm², interface 1", "note": "In LAK, r²SCAN and PBEsol the oxide's inner atoms hold a little charge at the Fermi level, in the tails of the electrode's states or in states of their own. With a free spin HSE06 makes a false magnet of this electrode (0.19 μB on its average atom), so its values here have no spin. The clean oxide has filled states of its own in its gap, 1.1 eV under the Fermi level in r²SCAN. The oxide's first layer at interface 1 is polarised the other way, which makes a head-to-head wall about 5 Å in, with an extra O atom. The Zr atoms at the head-to-head wall can trap electrons, which then count in the charge state of a defect beside them.", "HSE06": 0.32, "LAK": 0.12, "r²SCAN": 0.15, "PBEsol": 0.09}, {"member": "orthorhombic Hf₀.₅Zr₀.₅O₂ between TiN(111) electrodes with 5.6 more O per nm², interface 2", "note": "In LAK, r²SCAN and PBEsol the oxide's inner atoms hold a little charge at the Fermi level, in the tails of the electrode's states or in states of their own. With a free spin HSE06 makes a false magnet of this electrode (0.19 μB on its average atom), so its values here have no spin. The clean oxide has filled states of its own in its gap, 1.1 eV under the Fermi level in r²SCAN. The oxide's first layer at interface 1 is polarised the other way, which makes a head-to-head wall about 5 Å in, with an extra O atom. The Zr atoms at the head-to-head wall can trap electrons, which then count in the charge state of a defect beside them.", "HSE06": 0.96, "LAK": 0.74, "r²SCAN": 0.75}, {"member": "orthorhombic Hf₀.₅Zr₀.₅O₂ between TiN(111) electrodes, interface 1", "note": "In HSE06, LAK, r²SCAN and PBEsol the oxide's inner atoms hold a little charge at the Fermi level, in the tails of the electrode's states or in states of their own. With a free spin HSE06 makes a false magnet of this electrode (0.10 μB on its average atom), so its values here have no spin.", "HSE06": 0.73, "LAK": 0.5, "r²SCAN": 0.49, "PBEsol": 0.39}, {"member": "orthorhombic Hf₀.₅Zr₀.₅O₂ between TiN(111) electrodes, interface 2", "note": "In HSE06, LAK, r²SCAN and PBEsol the oxide's inner atoms hold a little charge at the Fermi level, in the tails of the electrode's states or in states of their own. With a free spin HSE06 makes a false magnet of this electrode (0.10 μB on its average atom), so its values here have no spin.", "HSE06": 0.77, "r²SCAN": 0.55, "PBEsol": 0.43}]}, {"quantity": "the barrier for holes, in eV", "methods_and_checks": [{"for": ["amorphous HfO₂ between TiN(111) electrodes with 5.2 more O per nm², interface 1", "amorphous HfO₂ between TiN(111) electrodes with 5.2 more O per nm², interface 2"], "about": "Plane-wave PAW DFT, with waves that fade out about a cutoff of 510 eV and end at 561, a shifted 2×2×1 k-mesh and 0.2 eV of Gaussian smearing, extrapolated to none. The meta-GGA r²SCAN relaxed all the atoms. The screened hybrid HSE06, the meta-GGA LAK and the GGA PBEsol are single points on its structures. Each functional's last run had a search for lower electronic states, and a free spin unless a note says otherwise. A hybrid gives the oxide the widest gap of these, and is the least suited to the metal. The oxide's band edges are its bulk's in the same functional, lined up by the potential at its inner atoms. A glass's lie in the tails of its bands. A barrier comes from a straight line through the oxide's inner potentials, extended towards the metal, though in a glass they can bend. Against 10 measured barriers for electrons, in stacks with stoichiometric interfaces, HSE06 was 1.34 eV off on average (42% of their size), mostly too low. That failed our check, as it did no better between like cases than predicting no change. Against 8 measured barriers for electrons, in stacks with oxidised interfaces, HSE06 was 0.80 eV off on average (25% of their size), mostly too low. That failed our check, as it did no better between like cases than predicting no change. A defect's shift of the barrier had the measured sign in 9 of 9 cases in HSE06, as a median over sites, though 7 of those medians were under 0.1 eV. No formation energy or size of a shift was checked."}, {"for": ["monoclinic HfO₂(001) between TiN(111) electrodes, interface 1", "monoclinic HfO₂(001) between TiN(111) electrodes, interface 2", "orthorhombic Hf₀.₅Zr₀.₅O₂ between TiN(111) electrodes with 5.6 more O per nm², interface 1", "orthorhombic Hf₀.₅Zr₀.₅O₂ between TiN(111) electrodes with 5.6 more O per nm², interface 2", "orthorhombic Hf₀.₅Zr₀.₅O₂ between TiN(111) electrodes, interface 1", "orthorhombic Hf₀.₅Zr₀.₅O₂ between TiN(111) electrodes, interface 2"], "about": "Plane-wave PAW DFT, with waves that fade out about a cutoff of 510 eV and end at 561, a shifted 2×2×1 k-mesh and 0.2 eV of Gaussian smearing, extrapolated to none. The meta-GGA r²SCAN relaxed all the atoms. The screened hybrid HSE06, the meta-GGA LAK and the GGA PBEsol are single points on its structures. Each functional's last run had a search for lower electronic states, and a free spin unless a note says otherwise. A hybrid gives the oxide the widest gap of these, and is the least suited to the metal. The oxide's band edges are its bulk's in the same functional, lined up by the potential at its inner atoms. Against 10 measured barriers for electrons, in stacks with stoichiometric interfaces, HSE06 was 1.34 eV off on average (42% of their size), mostly too low. That failed our check, as it did no better between like cases than predicting no change. Against 8 measured barriers for electrons, in stacks with oxidised interfaces, HSE06 was 0.80 eV off on average (25% of their size), mostly too low. That failed our check, as it did no better between like cases than predicting no change. A defect's shift of the barrier had the measured sign in 9 of 9 cases in HSE06, as a median over sites, though 7 of those medians were under 0.1 eV. No formation energy or size of a shift was checked."}], "members": [{"member": "amorphous HfO₂ between TiN(111) electrodes with 5.2 more O per nm², interface 1", "note": "In PBEsol the oxide's inner atoms hold a little charge at the Fermi level, in the tails of the electrode's states or in states of their own. With a free spin HSE06 makes a false magnet of this electrode (0.12 μB on its average atom), so its values here have no spin. The clean oxide has filled states of its own in its gap, 0.7 and 1.3 eV under the Fermi level in r²SCAN. The Ti-ended electrode has taken more than the further oxygen, and has left three or four neutral O vacancies through the film, so this oxide is reduced, and most of its inner sites lie near one. ", "HSE06": 4.97, "LAK": 4.19, "r²SCAN": 4.04, "PBEsol": 3.56}, {"member": "amorphous HfO₂ between TiN(111) electrodes with 5.2 more O per nm², interface 2", "note": "In PBEsol the oxide's inner atoms hold a little charge at the Fermi level, in the tails of the electrode's states or in states of their own. With a free spin HSE06 makes a false magnet of this electrode (0.12 μB on its average atom), so its values here have no spin. The clean oxide has filled states of its own in its gap, 0.7 and 1.3 eV under the Fermi level in r²SCAN. The Ti-ended electrode has taken more than the further oxygen, and has left three or four neutral O vacancies through the film, so this oxide is reduced, and most of its inner sites lie near one. ", "HSE06": 4.67, "LAK": 3.94, "r²SCAN": 3.79, "PBEsol": 3.35}, {"member": "monoclinic HfO₂(001) between TiN(111) electrodes, interface 1", "note": "In PBEsol the oxide's inner atoms hold a little charge at the Fermi level, in the tails of the electrode's states or in states of their own.", "HSE06": 4.95, "LAK": 4.22, "r²SCAN": 4.09, "PBEsol": 3.63}, {"member": "monoclinic HfO₂(001) between TiN(111) electrodes, interface 2", "note": "In PBEsol the oxide's inner atoms hold a little charge at the Fermi level, in the tails of the electrode's states or in states of their own.", "HSE06": 4.47, "LAK": 3.76, "r²SCAN": 3.65, "PBEsol": 3.26}, {"member": "orthorhombic Hf₀.₅Zr₀.₅O₂ between TiN(111) electrodes with 5.6 more O per nm², interface 1", "note": "In LAK, r²SCAN and PBEsol the oxide's inner atoms hold a little charge at the Fermi level, in the tails of the electrode's states or in states of their own. With a free spin HSE06 makes a false magnet of this electrode (0.19 μB on its average atom), so its values here have no spin. The clean oxide has filled states of its own in its gap, 1.1 eV under the Fermi level in r²SCAN. The oxide's first layer at interface 1 is polarised the other way, which makes a head-to-head wall about 5 Å in, with an extra O atom. The Zr atoms at the head-to-head wall can trap electrons, which then count in the charge state of a defect beside them.", "HSE06": 5.24, "LAK": 4.46, "r²SCAN": 4.3, "PBEsol": 3.78}, {"member": "orthorhombic Hf₀.₅Zr₀.₅O₂ between TiN(111) electrodes with 5.6 more O per nm², interface 2", "note": "In LAK, r²SCAN and PBEsol the oxide's inner atoms hold a little charge at the Fermi level, in the tails of the electrode's states or in states of their own. With a free spin HSE06 makes a false magnet of this electrode (0.19 μB on its average atom), so its values here have no spin. The clean oxide has filled states of its own in its gap, 1.1 eV under the Fermi level in r²SCAN. The oxide's first layer at interface 1 is polarised the other way, which makes a head-to-head wall about 5 Å in, with an extra O atom. The Zr atoms at the head-to-head wall can trap electrons, which then count in the charge state of a defect beside them.", "HSE06": 4.61, "LAK": 3.83, "r²SCAN": 3.71, "PBEsol": 3.24}, {"member": "orthorhombic Hf₀.₅Zr₀.₅O₂ between TiN(111) electrodes, interface 1", "note": "In HSE06, LAK, r²SCAN and PBEsol the oxide's inner atoms hold a little charge at the Fermi level, in the tails of the electrode's states or in states of their own. With a free spin HSE06 makes a false magnet of this electrode (0.10 μB on its average atom), so its values here have no spin.", "HSE06": 4.83, "LAK": 4.08, "r²SCAN": 3.97, "PBEsol": 3.49}, {"member": "orthorhombic Hf₀.₅Zr₀.₅O₂ between TiN(111) electrodes, interface 2", "note": "In HSE06, LAK, r²SCAN and PBEsol the oxide's inner atoms hold a little charge at the Fermi level, in the tails of the electrode's states or in states of their own. With a free spin HSE06 makes a false magnet of this electrode (0.10 μB on its average atom), so its values here have no spin.", "HSE06": 4.8, "LAK": 4.04, "r²SCAN": 3.9, "PBEsol": 3.45}], "agreement": {"margin": 0.05, "all methods": {"on_each_member's_sign": {"agree": 8, "disagree": 0}, "on_each_pair's_order": {"agree": 25, "disagree": 0, "too_close_to_tell": 3}}, "LAK against HSE06": {"on_each_member's_sign": {"agree": 8, "disagree": 0}, "on_each_pair's_order": {"agree": 26, "disagree": 0, "too_close_to_tell": 2}, "mean_difference": -0.752, "mean_absolute_difference_as_percent_of_the_mean_size": 15.6, "mean_absolute_difference_in_changes_between_members_as_percent_of_their_mean_size": 11.2}, "r²SCAN against HSE06": {"on_each_member's_sign": {"agree": 8, "disagree": 0}, "on_each_pair's_order": {"agree": 26, "disagree": 0, "too_close_to_tell": 2}, "mean_difference": -0.886, "mean_absolute_difference_as_percent_of_the_mean_size": 18.4, "mean_absolute_difference_in_changes_between_members_as_percent_of_their_mean_size": 16.5}, "PBEsol against HSE06": {"on_each_member's_sign": {"agree": 8, "disagree": 0}, "on_each_pair's_order": {"agree": 25, "disagree": 0, "too_close_to_tell": 3}, "mean_difference": -1.35, "mean_absolute_difference_as_percent_of_the_mean_size": 28.0, "mean_absolute_difference_in_changes_between_members_as_percent_of_their_mean_size": 29.3}}}]}